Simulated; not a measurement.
{"material": "amorphous Hf₈₅Si₁₅ oxynitride with 50% N", "nominal_atomic_percent": {"Hf": 32.69, "N": 30.77, "O": 30.77, "Si": 5.77}, "how_its_cells_were_made": "The learned potential PET-MAD-S 1.6 cooled 6 melts of about 104 atoms (starting temperature 4400 to 4500 K) at 97 to 99 K/ps, with its pressure corrected to DFT's, to 45% of their starting temperature, and then to 300 K in a few ps. VASP, in r²SCAN+rVV10 without spin, then relaxed each glass's atoms and volume at 0 K. Springs kept the hot anions from pairing. So fast a quench leaves more disorder than a real glass has, and the composition may really crystallise or unmix.", "cell": "Number 3 of 6. One cell's values scatter about the glass's.", "atoms_in_the_cell": {"Hf": 34, "N": 32, "O": 32, "Si": 6}, "structure": {"method": "A learned potential's quench, last relaxed in r²SCAN+rVV10 by our DFT code.", "cubic_cell_side_angstrom": 10.868, "positions_angstrom": {"Hf": [[10.04, 4.38, 3.84], [8.05, 3.69, 0.54], [7.22, 4.62, 5.29], [6.31, 8.12, 6.37], [1.49, 8.06, 9.09], [5.89, 3.58, 8.16], [3.52, 7.71, 1.76], [8.07, 1.13, 8.82], [10.08, 5.77, 10.16], [1.35, 9.9, 3.23], [2.27, 4.85, 7.57], [6.86, 6.76, 2.78], [3.29, 1.67, 2.18], [5.58, 1.42, 10.66], [4.62, 7.46, 9.03], [7.5, 0.54, 5.9], [0.81, 9.86, 6.48], [1.43, 2.04, 6.16], [2.75, 10.41, 0.1], [8.76, 10.59, 0.79], [4.19, 10.78, 7.71], [4.78, 4.22, 1.61], [10.24, 7.0, 6.36], [8.9, 9.43, 3.81], [9.02, 8.88, 8.83], [5.27, 10.06, 3.51], [4.56, 1.97, 5.24], [10.42, 7.79, 1.53], [1.46, 5.24, 1.68], [9.55, 3.64, 7.07], [3.18, 7.67, 5.84], [0.25, 2.1, 0.97], [5.92, 9.37, 0.58], [7.72, 1.76, 2.88]], "N": [[9.51, 7.8, 10.56], [2.67, 9.06, 7.68], [3.98, 2.86, 0.31], [1.67, 0.57, 1.66], [0.52, 0.79, 7.54], [0.83, 3.47, 7.74], [3.21, 1.2, 6.52], [4.6, 0.2, 1.27], [3.81, 8.59, 10.75], [7.26, 10.31, 2.22], [8.04, 7.44, 7.5], [5.53, 8.17, 2.36], [10.76, 8.52, 7.88], [10.45, 2.88, 5.35], [8.03, 2.17, 6.94], [10.25, 9.74, 2.2], [8.03, 5.43, 9.94], [0.84, 0.53, 4.69], [1.38, 2.13, 10.05], [4.01, 3.48, 3.46], [8.0, 3.82, 3.46], [6.32, 7.67, 10.28], [3.43, 5.69, 1.59], [7.48, 4.67, 7.4], [8.89, 0.68, 4.31], [9.98, 5.63, 8.16], [9.29, 5.31, 5.47], [6.96, 10.76, 10.34], [3.64, 0.77, 9.57], [6.58, 5.34, 1.23], [10.21, 8.73, 5.2], [8.92, 1.71, 1.02]], "O": [[3.53, 6.13, 4.54], [1.72, 3.29, 1.61], [4.78, 6.84, 7.01], [5.44, 5.35, 9.45], [1.98, 9.0, 5.02], [1.15, 9.37, 10.47], [3.78, 0.71, 3.85], [2.77, 6.37, 8.87], [2.78, 3.87, 5.79], [9.47, 10.7, 9.71], [5.53, 0.36, 6.2], [8.01, 10.34, 7.54], [6.38, 2.6, 1.45], [1.41, 6.43, 6.47], [6.59, 6.43, 4.77], [0.97, 6.43, 0.03], [4.71, 8.77, 5.12], [7.12, 9.39, 4.92], [10.48, 2.4, 2.95], [9.7, 2.45, 9.0], [6.24, 1.22, 4.11], [7.11, 2.87, 9.84], [1.47, 7.8, 2.27], [5.75, 1.54, 8.48], [10.11, 4.06, 0.45], [10.4, 5.84, 2.36], [1.44, 4.79, 3.73], [5.47, 9.07, 7.97], [5.57, 3.56, 6.12], [8.56, 7.66, 2.68], [3.3, 9.4, 2.82], [3.56, 3.48, 8.59]], "Si": [[0.41, 2.04, 8.68], [10.36, 1.51, 4.34], [2.98, 4.62, 4.3], [8.24, 5.91, 8.22], [6.56, 6.04, 10.51], [3.06, 2.4, 9.79]]}}, "density": {"method": "The volume that VASP's r²SCAN+rVV10 gave after the learned potential's quench.", "known_error": "It was 4% from the measured density (root mean square) in 45 oxide glasses and dense films.", "g_per_cm3": 9.31}, "thermal_conductivity": {"method": "Calculated by the harmonic theory of Allen and Feldman, in r²SCAN+rVV10 without spin, by our plane-wave PAW DFT code. That relaxed the cell's atoms again at its volume, to 0.003 eV/Å, and found its force constants by perturbation theory, at 500 eV and Γ. They were interpolated to 4×4×4 wavevectors, with the long-ranged forces of the Born charges. A mode's diffusivity sums its couplings to the others by the heat flux, and we gave that sum's delta function a Gaussian's standard deviation of 1.2 meV, which is four spacings of the lower half of the modes. The modes have Bose–Einstein statistics, and the structure is frozen at every temperature. Anharmonicity, the long free paths of sound waves, any electrons' heat and a film's interfaces are left out.", "known_error": "It usually reads low, and it failed its check on films. For about 55 bulk oxide glasses at room temperature, it gave a median 0.8 of the measured value, and 0.65 to 1.1 for eight in ten. About a quarter of those were measured as diffusivities, which we multiplied by our own heat capacities. For 19 oxide and nitride films the median was 0.8 too, but that range was 0.5 to 1.6, and it predicted the changes between one laboratory's films no better than assuming none. In–Zn and In–Ga–Zn oxides read 0.45 to 0.75, and no oxide of Hf or Zr could be checked. Other temperatures are nearly unchecked, and the cold values can be much lower still, as Si₃N₄'s was at 100 K.", "at_300_k_w_per_m_k": 0.758, "along_x_y_and_z_at_300_k_w_per_m_k": [0.752, 0.761, 0.761], "by_temperature_w_per_m_k": {"100 K": 0.378, "150 K": 0.512, "200 K": 0.619, "250 K": 0.699, "300 K": 0.758, "400 K": 0.833, "500 K": 0.877, "600 K": 0.903}}, "dielectric_response": {"method": "Perturbation theory in r²SCAN+rVV10 by our DFT code, on a shifted 2×2×2 mesh, with the ions' part from the harmonic modes at Γ. One soft mode can dominate that part in a cell.", "known_error": "These weren't themselves checked against measurements. In 356 oxide cells both constants were a median 2% above those of a method in VASP, whose static constant erred by about 25% against measured oxides. That one was 1.6 to 1.8 times too high for five of nine films with much La or Zr, and only 0.4 to 0.6 of the four highest measured constants, those of Nb₂O₅, SrTa₂O₆, LaLuO₃ and a bismuth borate.", "electronic_dielectric_constant": 5.75, "static_dielectric_constant": 22.8, "mean_born_charges_e": {"Hf": 4.88, "N": -3.17, "O": -2.65, "Si": 3.39}}, "run_times": ["r²SCAN+rVV10 relaxation, perturbation theory with a field and Allen–Feldman sums in our DFT code (104 atoms): 1,028 s on 16 vCPUs (AMD EPYC)."]}